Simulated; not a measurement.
{"formula": "Cs2ZnTiSe4", "space_group": "Fddd", "property": "electric field gradients and quadrupole couplings", "method": {"name": "r²SCAN+rVV10", "program": "dft", "known_error": "In our tests on 74 crystals, 83 quadrupole couplings of various elements lay typically 10% from the measured ones, and within 25% four times in five, though small ones can be far off."}, "notes": ["The gradients are for atoms at rest. Vzz is the tensor's principal value of largest size. A coupling is the size of eQVzz/h, for the isotope's tabulated quadrupole moment Q (Stone, IAEA, INDC(NDS)-0833, 2021).", "The remaining notes are on the crystal's structure and ground state.", "The gap in r²SCAN+rVV10 is typically 20 to 30% too narrow, by our tests."], "structure": {"origin_choice": 2, "cell": {"a": 5.928, "b": 14.224, "c": 25.297}, "sites": [["Cs", "16g", 0.125, 0.125, 0.4465], ["Zn", "8a", 0.125, 0.125, 0.125], ["Ti", "8b", 0.125, 0.125, 0.625], ["Se", "32h", 0.1157, 0.2795, 0.9285]], "relaxed_in": "r²SCAN+rVV10", "starting_structure": "a guess, made by putting other elements into another crystal's structure, and relaxing or resizing it with learned potentials"}, "values": {"sites": {"Cs": {"Vzz_1e21_V_per_m2": 3.16, "asymmetry": 0.31, "isotope": "133Cs", "quadrupole_coupling_size_MHz": 0.262, "highest_NQR_line_MHz": 0.056}, "Zn": {"Vzz_1e21_V_per_m2": -2.25, "asymmetry": 0.02, "Vzz_axis": "along a", "isotope": "67Zn", "quadrupole_coupling_size_MHz": 6.63, "highest_NQR_line_MHz": 1.99}, "Ti": {"Vzz_1e21_V_per_m2": -0.51, "asymmetry": 0.14, "isotope": "49Ti", "quadrupole_coupling_size_MHz": 3.06, "highest_NQR_line_MHz": 0.656}, "Se": {"Vzz_1e21_V_per_m2": 12.3, "asymmetry": 0.17}}}, "ground_state": {"method": "r²SCAN+rVV10", "program": "dft", "energy_above_hull_meV_per_atom": 0, "magnetic_order": "none"}, "run_times": {"this_property": ["r²SCAN+rVV10 single point with electric field gradients (16 atoms, 80 k-points): 17 s on 16 vCPUs (Intel Xeon)."]}}